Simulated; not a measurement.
{"formula": "Sr2Pd4CuGa3", "space_group": "P-4m2", "property": "optical response and colour of a metal", "method": {"name": "r²SCAN", "program": "dft", "known_error": "In our tests on 21 metals, its reflectance near 633 nm missed the measured one by 4 percentage points in the median, but by 19 to 28 in copper, TiN and AuAl₂, and in an earlier test by 38 in VN."}, "notes": ["The spectrum is that of independent particles, without local fields or spin–orbit coupling. The free electrons' damping isn't calculated, but taken as 0.1 eV. The transitions between bands are smeared by 0.1 eV, and their lifetimes, which would smooth peaks and dips, are left out.", "A reflectance is a flat surface's at normal incidence, and the colour is that of its mirror reflection in daylight. They and ε are means over polarisations. The film is free-standing and has that mean ε, and the sunlight is AM1.5G. The sphere is far smaller than the wavelength, and a value for a range is a mean over photon energy.", "The lowest plasmon is taken as the first energy at which ε₁ rises through zero with an ε₂ under 2, or under 5 if that zero is sharp. The strongest peak of energy loss can lie far higher. Over 8 eV ε₁ often grazes zero, so the plasmon can be many eV wide, and another zero could have counted. Its energy hasn't been tested against measurement."], "structure": {"cell": {"a": 4.391, "c": 10.143}, "sites": [["Sr", "2g", 0, 0.5, 0.2537], ["Pd", "1a", 0, 0, 0], ["Pd", "1b", 0.5, 0.5, 0], ["Pd", "2g", 0, 0.5, 0.6288], ["Cu", "1c", 0.5, 0.5, 0.5], ["Ga", "1d", 0, 0, 0.5], ["Ga", "2g", 0, 0.5, 0.8766]], "relaxed_in": "r²SCAN", "starting_structure": "a calculated one from the Alexandria database"}, "values": {"unscreened_plasma_energy_of_free_electrons_eV": 4.69, "least_unscreened_plasma_energy_over_polarisations_eV": 3.44, "polarisation_of_plasmon_and_onset": "across c", "lowest_plasmon_eV": 11.49, "interband_onset_eV": null, "reflectance_percent": {"450 nm": 49, "550 nm": 59, "633 nm": 66, "650 nm": 67}, "permittivity_at_633_nm": {"ε1": -9.4, "ε2": 11}, "interband_ε2": {"0.5 eV": 88, "0.75 eV": 46, "1 eV": 36, "1.25 eV": 22, "1.5 eV": 17, "2 eV": 9.9, "3 eV": 7.1, "5 eV": 4.0}, "plasmonic_quality_−ε1/ε2_at_633_nm": 0.88, "colour_CIELAB": {"L*": 82, "a*": 1, "b*": 9, "C*": 9}, "sunlight_absorbed_by_an_opaque_piece_percent": 32, "daylight_through_a_10_nm_film_percent": 40, "width_of_hyperbolic_range_eV": 0.0, "absorption_of_a_small_sphere_in_water_um2_per_um3": {"400 to 700 nm": 30, "700 to 1350 nm": 4.7}, "mean_interband_ε2_from_800_to_2500_nm": 36}, "ground_state": {"method": "r²SCAN", "program": "dft", "energy_above_hull_meV_per_atom": 46, "magnetic_order": "none"}, "notes_on_the_results": {"notes": ["The free electrons' plasma energy is 4.69 eV (5.2 across c and 3.4 along c). The plasmon is given for light polarised across c, where the crystal conducts best. That polarisation's ε₁ first rises through zero at 5.46 eV, but with an ε₂ of 3.1 that is too damped to count as a plasmon. With such a loss a zero counts only if its width is under a fifth of its energy, and this one's width is more than that energy. The lowest zero that is sharp, or has little loss, is the plasmon at 11.49 eV.", "For light polarised across c, the ε₂ of the transitions between bands is already over 1 at 0.3 eV, the lowest energy that is looked at, so no onset is given. A clear window, in which it stays under 1 just above the plasmon, is looked for only where the plasmon lies under 5 eV.", "At 633 nm, depending on the polarisation, it reflects 65% across c and 69% along c, a contrast of 4 points.", "The absorption of a small sphere of it in water has no strong, clear peak between 0.5 and 5 eV, but rises to 85 μm² per μm³ by 5 eV. The sphere's plasmon needs ε₁ near −3.5 and a small ε₂.", "From 5.46 eV to 6.58 eV, ε₁ is negative for one polarisation and positive for another, and that is the widest of several such stretches. But to count as hyperbolic it has to be larger in size than ε₂ in both, and no such range is 0.05 eV wide. Within that stretch it comes nearest at 6.38 eV, where ε is 0.42 + 3.1i across c and −0.38 + 2.7i along c."]}, "run_times": {"this_property": ["r²SCAN single point with independent-particle optics (10 atoms, 294 k-points, 147-point k-mesh for the optics, 166 bands, k·p interpolation between the k-points): 1.9 min on 4 vCPUs (AMD EPYC)."]}}